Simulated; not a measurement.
{"formula": "Nb2VMo3", "space_group": "P4/mmm", "property": "plasma frequency and Fermi velocity", "method": {"name": "r²SCAN", "program": "The DFT code and BoltzTraP2 26.3.1", "known_error": "In our tests on 28 metals, its plasma frequencies missed the measured ones by 13% in the median and were mostly too high, most of all in the magnets Fe and FeSn, at 1.7 and 2.6 times the measured."}, "notes": ["BoltzTraP2 interpolated the bands from 3641 irreducible k-points. The sums over the Fermi surface are at 300 K, without spin–orbit coupling. The plasma frequency is Drude's, unscreened. All electrons are taken to have one mean free path λ, which isn't calculated. Correlations that make electrons heavier are left out."], "values": {"plasma_frequency_eV": 7.63, "rms_fermi_velocity_1e5_m_per_s": 7.72, "resistivity_times_mean_free_path_1e-16_ohm_m2": 6.87, "lowest_plasma_frequency_eV": 6.93, "highest_plasma_frequency_eV": 7.96, "resistivity_times_mean_free_path_along_best_axis_1e-16_ohm_m2": 6.35, "resistivity_times_mean_free_path_along_worst_axis_1e-16_ohm_m2": 8.22}, "structure": {"cell": {"a": 3.169, "c": 9.503}, "sites": [["Nb", "2g", 0, 0, 0.3294], ["V", "1a", 0, 0, 0], ["Mo", "1d", 0.5, 0.5, 0.5], ["Mo", "2h", 0.5, 0.5, 0.1578]], "relaxed_in": "r²SCAN", "starting_structure": "a calculated one from the Alexandria database"}, "ground_state": {"method": "r²SCAN", "program": "dft", "energy_above_hull_meV_per_atom": 29, "magnetic_order": "none"}, "notes_on_the_results": {"notes": ["The plasma frequency is 7.96 eV in the ab plane and 6.93 along c, with a root mean square of 7.63. On their own k-mesh, these sums have 0.60 states per eV and atom at the Fermi level.", "The resistivity times λ is 6.35 × 10⁻¹⁶ Ω m² in the ab plane and 8.22 along c, with a harmonic mean of 6.87."]}, "run_times": {"this_property": ["r²SCAN single point with band energies, 6 runs (6 atoms, 432 k-points): from 12 s (bands at 84 k-points) to 23 s (bands at 320 k-points) on 4 vCPUs (AMD EPYC), summing to 1.9 min.", "r²SCAN single point with band energies, 4 runs (6 atoms, 432 k-points): from 8 s (bands at 510 k-points) to 18 s (bands at 1,821 k-points) on 16 vCPUs (AMD EPYC), summing to 54 s.", "BoltzTraP2, band interpolation and Boltzmann transport, 4 runs (6 atoms, 10 bands): from 9 s (216 irreducible k-points) to 21 s (1,320 irreducible k-points) on 4 vCPUs (AMD EPYC), summing to 55 s.", "BoltzTraP2, band interpolation and Boltzmann transport (6 atoms, 10 bands, 3,641 irreducible k-points): 83 s on 32 vCPUs (AMD EPYC).", "Together these used 70 vCPU-minutes."]}}